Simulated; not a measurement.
{"formula": "AgCrO3F", "space_group": "C2/m", "property": "band gap under pressure", "method": {"name": "r²SCAN, from cells of slightly less and more volume with the shape and atoms relaxed, at 0 K", "program": "dft", "known_error": "In our tests of r²SCAN on nine mostly stiff crystals without moments, the gap's dE/d ln V was on average 1.0 eV from the measured one and its dE/dP 7 meV per GPa, though a soft crystal's error per GPa can be many times that."}, "notes": ["The remaining notes are on the crystal's structure and ground state.", "The gap in r²SCAN is typically 20 to 30% too narrow, by our tests."], "caution": "The crystal's structure or ground state is in some doubt; see the notes after the results.", "structure": {"cell": {"a": 9.501, "b": 7.634, "c": 4.923, "beta": 98.61}, "sites": [["Ag", "4g", 0, 0.2331, 0], ["Cr", "4i", 0.2873, 0, 0.39], ["O", "4i", 0.1197, 0, 0.2633], ["O", "8j", 0.1378, 0.3269, 0.7064], ["F", "4i", 0.3155, 0, 0.7504]], "relaxed_in": "r²SCAN", "starting_structure": "a calculated one from the Open Quantum Materials Database"}, "values": {"gap_slope_with_pressure_meV_per_GPa": null, "gap_slope_with_log_volume_eV": null, "least_direct_gap_slope_with_log_volume_eV": null, "hydrostatic_bulk_modulus_GPa": null}, "ground_state": {"method": "r²SCAN", "program": "dft", "energy_above_hull_meV_per_atom": 18, "band_gap_eV": 1.66, "magnetic_order": "none"}, "notes_on_the_results": {"notes": ["Under pressure the stress doesn't follow the strain smoothly, as happens near a transition, so the numbers that follow may be far off, and don't count as results. With 2% less and more volume (steps of 0.02 in ln V), and the shape and atoms relaxed, the pressure changes by +0.26 and −0.11 GPa, which is a bulk modulus of 9.1 GPa. Each 1% of volume changes a by 1.03%, b by −0.23% and c by 0.37%, and the angles too. Since layers, chains and molecules are too easily squeezed without dispersion forces, that modulus can't be trusted, and nor can a slope per GPa, so neither counts as a result. The r²SCAN gap changes by +1 meV when squeezed and by +7 meV when stretched. Those make no single slope. The squeezed side alone gives a dE/d ln V of −0.05 eV and the stretched side 0.36, and neither counts as a result. The least direct gap changes by +10 meV when squeezed and by +10 meV when stretched. Those make no single slope. The squeezed side alone gives a dE/d ln V of −0.50 eV and the stretched side 0.52, and neither counts as a result.", "The remaining notes are on the crystal's structure and ground state.", "The crystal's relaxation moved far from the starting structure."]}, "run_times": {"this_property": ["r²SCAN relaxation in a fixed cell, 9 runs (12 atoms, 216 k-points): from 9 s (1 step) to 23 s (6 steps) on 16 vCPUs (AMD EPYC), summing to 2.4 min.", "r²SCAN single point with band energies, 3 runs (12 atoms, 54 k-points): from 14 s (bands at 66 k-points) to 15 s (bands at 69 k-points) on 4 vCPUs (AMD EPYC), summing to 43 s.", "Together these used 42 vCPU-minutes."]}}